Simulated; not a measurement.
{"formula": "CsRbAu2ZrTe4", "space_group": "P2", "property": "effective masses", "method": {"name": "r²SCAN+rVV10 without spin–orbit coupling or phonons, as the bare bands' conductivity masses, averaged over each edge's carriers at 300 K", "program": "The DFT code and BoltzTraP2 26.3.1", "known_error": "In our tests against HSE06 with spin–orbit coupling, r²SCAN's mean masses were 8% off for the electrons of 12 semiconductors and 13% off for the holes of nine, which were mostly too light."}, "notes": ["A carrier's mass is the harmonic mean over directions.", "The distance to the next band is the least at one k-point, among the states within 0.1 eV of the edge.", "Coordinates of k are in the reciprocal axes of the conventional cell.", "The remaining notes are on the crystal's structure and ground state.", "The gap in r²SCAN+rVV10 is typically 20 to 30% too narrow, by our tests."], "structure": {"cell": {"a": 6.398, "b": 6.394, "c": 8.132, "beta": 112.7}, "sites": [["Cs", "1a", 0, 0, 0], ["Rb", "1c", 0.5, 0.4917, 0], ["Au", "1b", 0, 0.7465, 0.5], ["Au", "1d", 0.5, 0.2453, 0.5], ["Zr", "1d", 0.5, 0.7432, 0.5], ["Te", "2e", 0.1444, 0.4953, 0.2856], ["Te", "2e", 0.3579, 0.9924, 0.7152]], "relaxed_in": "r²SCAN+rVV10", "starting_structure": "a calculated one from the Open Quantum Materials Database"}, "values": {"electron_mass_mₑ": 0.61, "electron_masses_by_direction_mₑ": {"along a": 0.38, "along b": 0.52, "normal to the ab plane": 2.5}, "electron_density_of_states_mass_mₑ": 0.77, "effective_density_of_conduction_states_at_300_K_per_cm3": 1.7e+19, "conduction_bottom_at": "zone-boundary point k = (0, 0, 0.5)", "distance_to_the_next_conduction_band_eV": 0.57, "hole_mass_mₑ": 0.89, "hole_masses_by_direction_mₑ": {"at 2° from the normal to the ab plane": 0.47, "at 2° from a": 1.2, "along b": 2.5}, "hole_density_of_states_mass_mₑ": 1.1, "effective_density_of_valence_states_at_300_K_per_cm3": 3e+19, "valence_top_at": "zone-boundary point k = (0, 0.5, 0)", "distance_to_the_next_valence_band_eV": 0.4}, "ground_state": {"method": "r²SCAN+rVV10", "program": "dft", "energy_above_hull_meV_per_atom": 4, "magnetic_order": "none"}, "run_times": {"this_property": ["r²SCAN+rVV10 single point with band energies, 5 runs (9 atoms, 30 k-points): from 16 s (bands at 63 k-points) to 49 s (bands at 273 k-points) on 16 vCPUs, summing to 2.8 min.", "r²SCAN+rVV10 single point with band energies (9 atoms, 30 k-points, bands at 18 k-points): 32 s on 4 vCPUs (Intel Xeon).", "BoltzTraP2, band interpolation and Boltzmann transport (9 atoms, 4 bands, 575 irreducible k-points): 35 s on 4 vCPUs (AMD EPYC).", "Together these used 49 vCPU-minutes."]}}